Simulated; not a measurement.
{"formula": "MgPt3Sn5", "space_group": "C2/c", "property": "Mössbauer parameters", "of": {"nucleus": "119Sn"}, "method": {"name": "r²SCAN", "program": "dft", "known_error": "In our tests its isomer shifts missed 27 measured ones by 0.12 mm/s on average, and its splittings were typically a quarter off, and too large for tin(II)."}, "notes": ["The parameters are for atoms at rest. Velocities are for the γ ray of 23.87 keV. The splitting has the sign of eQVzz, for the excited level's tabulated quadrupole moment Q of −132 mb (Stone, IAEA, INDC(NDS)-0833, 2021). A site's number counts its element's sites in the structure's order.", "The isomer shift is against CaSnO₃ or SnO₂, from the density at the nucleus by a straight line that is fitted to the measured shifts of 27 sites. How well it ranks similar crystals hasn't been tested.", "Spin–orbit coupling is left out, which can move the gradients at and beside Pt and Sn. In our tests it moved some heavy elements' by next to nothing, and Bi's in Bi₂Se₃ by over half.", "Where the asymmetry is near 1, the signs and Vzz's axis say little."], "values": {"sites": {"Sn1": {"isomer_shift_mm_per_s": 1.82, "quadrupole_splitting_mm_per_s": 0.87, "Vzz_1e21_V_per_m2": -10.4, "asymmetry": 0.13, "Vzz_axis": "along b"}, "Sn2": {"isomer_shift_mm_per_s": 1.85, "quadrupole_splitting_mm_per_s": -0.52, "Vzz_1e21_V_per_m2": 5.73, "asymmetry": 0.73, "Vzz_axis": "at 87° to its shortest bond (to Pt)"}, "Sn3": {"isomer_shift_mm_per_s": 1.9, "quadrupole_splitting_mm_per_s": 0.56, "Vzz_1e21_V_per_m2": -5.99, "asymmetry": 0.87, "Vzz_axis": "at 53° to its shortest bond (to Pt)"}}, "mean_isomer_shift_mm_per_s": 1.86}, "structure": {"cell": {"a": 14.353, "b": 6.4, "c": 9.036, "beta": 108.64}, "sites": [["Mg", "4e", 0, 0.2557, 0.25], ["Pt", "4a", 0, 0, 0], ["Pt", "8f", 0.1688, 0.4923, 0.8351], ["Sn", "4e", 0, 0.7515, 0.25], ["Sn", "8f", 0.1634, 0.248, 0.5751], ["Sn", "8f", 0.1638, 0.2532, 0.0891]], "relaxed_in": "r²SCAN", "starting_structure": "a guess, made by putting other elements into another crystal's structure, and relaxing or resizing it with learned potentials"}, "ground_state": {"method": "r²SCAN", "program": "dft", "energy_above_hull_meV_per_atom": 0, "magnetic_order": "none"}, "notes_on_the_results": {"notes": ["By Löwdin's projections, Sn1's valence shell holds 1.49 s and 2.80 p electrons, of which the p orbital along the axis of Vzz holds 1.12 electrons, and the two across it 0.84 each on average; Sn2's valence shell holds 1.46 s and 2.69 p electrons, of which the p orbital along the axis of Vzz holds 0.83 electrons, and the two across it 0.93 each on average; Sn3's valence shell holds 1.49 s and 2.65 p electrons, of which the p orbital along the axis of Vzz holds 0.99 electrons, and the two across it 0.83 each on average. These counts move charge from anions to cations, so they compare only between sites with like neighbours, and to about 0.03 electron. In our tests such counts followed large changes of a gradient, but not always those of about 10%. In a few test crystals an s electron was worth about +3.6 mm/s of shift, and a p electron −0.4."]}, "run_times": {"this_property": ["r²SCAN single point with electric field gradients, 2 runs (18 atoms): 20 s (240 k-points) and 47 s (480 k-points) on 16 vCPUs.", "r²SCAN single point (18 atoms, 240 k-points): 44 s on 16 vCPUs (Intel Xeon).", "Together these used 30 vCPU-minutes."]}}